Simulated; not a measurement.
{"formula": "Sc2Ge2O7", "space_group": "C2/m", "property": "point defect", "of": {"defect": "O vacancy", "site": ["O", "2c", 0, 0, 0.5]}, "method": {"name": "r²SCAN supercell at one k-point, searched from several starting structures in PBEsol, corrected for its size, and set against HSE06's band edges", "program": "VASP 6.6.1, with our DFT code for the band edges and the permittivity, and pydefect 0.10.1 for the correction", "known_error": "Seven anion vacancies' levels were 0.6 eV from measured ones on average; formation energies were 0.5 eV off for Schottky and Frenkel pairs, nearly all in halides, and a like calculation of neutral oxygen vacancies was 0.8 eV off."}, "notes": ["The remaining notes are on the crystal's structure and ground state.", "The gap in r²SCAN is typically 20 to 30% too narrow, by our tests."], "caution": "Some of these results are doubtful; see the notes after them.", "values": {"host_band_gap_eV": 6.33, "stable_charges": [2, 0], "further_charges_may_be_stable": true, "transition_levels": [{"charges": "+2/0", "above_valence_band_eV": 3.03, "below_conduction_band_eV": 3.3}], "formation_energy_with_fermi_level_at_valence_band_top_eV": {"+2": -5.88, "0": 0.19}, "formation_energy_with_fermi_level_in_mid_gap_eV": 0.19, "growth_for_these_energies": {"favours_the_defect": "most", "chemical_potentials_from_elements_at_0_K_eV": {"O": -2.73}, "in_equilibrium_with": ["elemental Ge", "solid Sc₂GeO₅ from the Materials Project"]}, "opposite_growth": {"chemical_potentials_from_elements_at_0_K_eV": {"O": -1.1}, "in_equilibrium_with": ["O₂ gas at 1000 K and 1 bar"], "adds_to_formation_energy_eV": 1.63}}, "structure": {"cell": {"a": 6.569, "b": 8.696, "c": 4.921, "beta": 102.68}, "sites": [["Sc", "4g", 0, 0.3093, 0], ["Ge", "4i", 0.2369, 0, 0.4039], ["O", "2c", 0, 0, 0.5], ["O", "4i", 0.4128, 0, 0.7296], ["O", "8j", 0.2382, 0.1669, 0.2046]], "relaxed_in": "r²SCAN", "starting_structure": "a calculated one from the Open Quantum Materials Database"}, "ground_state": {"method": "r²SCAN", "program": "our DFT code", "energy_above_hull_meV_per_atom": 11, "magnetic_order": "none"}, "notes_on_the_results": {"notes": ["The perfect crystal gains by a distortion that a defect or a carrier set off in another calculation, so it is probably unstable at 0 K, and these numbers are for the undistorted form.", "Charges from +2 to −2 were calculated, in a supercell of 66 atoms whose images lie 9.8 Å apart. There, at one mean-value k-point, away from Γ, VASP relaxed 15 defect structures with PBEsol, and then, with r²SCAN, the best at each charge that the defect held. A relaxation stops, often at its first step in the second functional, once it is predicted to gain under 4 meV more in the first or 8 meV in the second, and that gain is counted. One that runs out of steps may have up to 50 meV left. The size correction (after Kumagai and Oba) uses a static permittivity of 12 to 43 by axis. Of two sites it is on the one that is lowest at a charge of +2, by 1.39 eV in PBEsol. Its other charges were started only there, and on another site its levels may differ.", "Aligned by the mean electrostatic potential, HSE06's valence-band top lies 0.78 eV below r²SCAN's, and its conduction-band bottom 0.45 eV above r²SCAN's, whose gap is 5.11 eV with the supercell's settings. Unless it is said below, a deep level stays put while those edges move, so its depth changes by that edge's shift.", "The level (+2/0) takes more than one electron at once (negative U), and there the charge +1 lies 1.07 eV higher.", "At a charge of +2, its 2 nearest Ge (at first 1.72 Å away) move about 0.45 Å outwards. At a charge of 0, its 2 nearest Ge (at first 1.72 Å away) move about 0.45 Å inwards. At a charge of −2, its 2 nearest Ge (at first 1.72 Å away) move about 0.3 Å inwards.", "These energies put the crystal 3 meV per atom above its competing phases of other formulas, which is within the functional's error, so it is taken as level with them, which narrows the chemical potentials' range or fixes them.", "The following capture's numbers are only for information, and aren't settled, since the energy of one of its two charges isn't. At a charge of −2 the defect can capture a hole from the valence-band top, which frees 4.91 eV. The atoms then move, by 3.6 amu^½ Å in mass-weighted distance, and give 1.13 eV to phonons, so the emission peaks at 3.78 eV. Of that relaxation, 0.39 eV is the correction for the cell's size, mostly for the ions' polarisation beyond it. The motion and its forces are only those within the cell. By the forces that set off that motion, the phonons' mean energy is 65 meV, and so the Huang–Rhys factor is 18. That makes the band 0.64 eV wide at half its height in the cold, and 0.69 eV at 300 K. The two states' parabolas cross 3.1 eV up, which is the classical barrier to capture without light. Any error in HSE06's gap passes into these energies. This capture is at the level (−1/−2), 4.91 eV above the valence-band top and 1.42 eV below the conduction-band bottom. That isn't among the levels above, since the state at a charge of −1 misses being stable by 0.13 eV where it comes nearest. In that state, with one unpaired electron and 51% of the atoms' spin on two Ge, its 2 nearest Ge (at first 1.72 Å away) move about 0.3 Å inwards.", "It didn't settle on every site, so a lower one may have been missed.", "At a charge of −2, but for the move of the conduction-band bottom to HSE06's, electrons are bound hardly more deeply than in the perfect crystal, if at all, and may lie on the host. So that charge isn't counted. Whether a charge more negative than 0 is stable isn't known, since that turns on an energy that this method can't give.", "These numbers aren't settled, and are only for information. With the Fermi level at the valence-band top, the formation energy came out at 5.36 eV at a charge of −1 and 10.27 eV at −2. Counted from the valence-band top, the runs put the level (0/−2) at 5.04 eV.", "With the Fermi level at the valence-band top, the formation energy is −1.78 eV at a charge of +1. By these runs that charge is never stable.", "O₂ is taken as no richer than at 1000 K and 1 bar, and all else is at 0 K. With the Fermi level less than 2.94 eV above the valence-band top its energy is below zero, so it would form until it had pushed the Fermi level back.", "HSE06 often makes so wide a gap too narrow, by a few tenths of an eV or, in the widest, by over 2 eV, so levels may lie further from one edge or both than is given, and one just inside the true gap may be missed. The edges' error also passes into the formation energies of charged states, and of those with a shallow or localised carrier.", "The remaining notes are on the crystal's structure and ground state.", "The crystal lies 11 meV per atom above another structure of this formula, one from the Materials Project in space group Fd-3m."]}, "run_times": {"this_property": ["Our DFT code, r²SCAN single point (11 atoms, 80 k-points): 5 s on 4 vCPUs (AMD EPYC).", "Our DFT code, HSE06 single point with band energies (11 atoms, 48 k-points, bands at 2 k-points): 27 s on 16 vCPUs (AMD EPYC).", "Our DFT code, r²SCAN single point with band energies (11 atoms, 144 k-points, bands at 4 k-points): 7 s on 4 vCPUs (AMD EPYC).", "Our DFT code, r²SCAN DFPT Γ-point phonons, permittivity and Born charges with their ground state (11 atoms, 80 k-points, further k-points of its own for the field's response): 20 s on 16 vCPUs (AMD EPYC).", "pydefect, finite-size charge corrections, 18 runs: 2 to 3 s each on 4 vCPUs (AMD EPYC), summing to 39 s.", "Its runs, timed or not, include those on the perfect crystal, and any on an element, but not those behind its hull of competing phases."]}}